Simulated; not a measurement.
{"formula": "SbPO4", "space_group": "P2_1/m", "property": "point defect", "of": {"defect": "O vacancy", "site": ["O", "4f", 0.1758, 0.5698, 0.2301]}, "method": {"name": "DD-RSH-CAM supercell at one k-point, with the atoms held where r²SCAN+rVV10 left them after a search in PBEsol, and corrected for its size", "program": "VASP 6.6.1, with our DFT code for the band gap and the permittivities, and pydefect 0.10.1 for the correction", "known_error": "Seven anion vacancies' levels were 0.2 eV from measured ones on average."}, "notes": ["Only the nearest neighbours are listed, so longer bonds may be left out.", "In our tests on nine oxides of Zn, Cd or main-group metals, DD-RSH-CAM's gap was always wider than the measured one, by 0.7 eV on average. So this gap may be too wide, and levels may lie nearer one edge or both than is given.", "The remaining notes are on the crystal's structure and ground state.", "The gap in r²SCAN+rVV10 is typically 20 to 30% too narrow, by our tests."], "caution": "Some of these results are doubtful; see the notes after them.", "structure": {"cell": {"a": 4.728, "b": 6.761, "c": 5.069, "beta": 94.91}, "sites": [["Sb", "2e", 0.2044, 0.25, 0.1733], ["P", "2e", 0.7227, 0.25, 0.6083], ["O", "2e", 0.3948, 0.25, 0.5523], ["O", "2e", 0.8277, 0.25, 0.3251], ["O", "4f", 0.1758, 0.5698, 0.2301]], "relaxed_in": "r²SCAN+rVV10", "starting_structure": "a calculated one from the Materials Project"}, "values": {"host_band_gap_eV": 6.86, "stable_charges": [2, 0], "further_charges_may_be_stable": true, "transition_levels": [{"charges": "+2/0", "above_valence_band_eV": 3.23, "below_conduction_band_eV": 3.64}]}, "ground_state": {"method": "r²SCAN+rVV10", "program": "our DFT code", "energy_above_hull_meV_per_atom": 0, "magnetic_order": "none"}, "notes_on_the_results": {"notes": ["Charges from +2 to 0 were calculated, in a supercell of 48 atoms whose images lie 9.5 Å apart. There, at one mean-value k-point, away from Γ, VASP relaxed eight defect structures with PBEsol, and then, with r²SCAN+rVV10, the best at each charge that the defect held. A relaxation stops, often at its first step in the second functional, once it is predicted to gain under 4 meV more in the first or 8 meV in the second, and that gain is counted. One that runs out of steps may have up to 50 meV left. The size correction (after Kumagai and Oba) uses a static permittivity of 6 to 33 by axis. Of three sites it is on the one that is lowest at a charge of +2, by 0.46 and 1.93 eV in PBEsol. Its other charges were started only there, and on another site its levels may differ.", "VASP then ran DD-RSH-CAM on three of the defect's structures and on the perfect cell, with the atoms held. Those are the states that were stable in r²SCAN or might become so, and the hybrid hasn't tested any other charge. The valence-band top is the perfect cell's highest level, moved by r²SCAN's step from its k-point to the true top, and the gap of 6.9 eV is DD-RSH-CAM's by our DFT code. These values leave out spin–orbit coupling, which narrows the ground state's gap by 0.03 eV. DD-RSH-CAM's share of exact exchange falls from 100% at short range to 28% at long range, which is the inverse of the crystal's electronic permittivity, and is half way between at 0.4 Å.", "As the Fermi level rises through the gap, the defect's charge goes from +2 to 0. (+2/0) lies 3.23 eV above the valence-band top and 3.64 eV below the conduction-band bottom. It takes more than one electron at once (negative U), and there the charge +1 lies 0.53 eV higher. No negative state was found to be stable in the gap.", "Counting from the valence-band top, the study from r²SCAN+rVV10's energies, in HSE06's gap of 5.5 eV, has (+2/0) at 2.27 eV. That puts (+2/0) 3.19 eV below HSE06's conduction-band bottom.", "At a charge of +2, one P atom nearby moves 1.1 Å away from the site, and then has 4 O at 1.50 to 1.65 Å. At a charge of 0, its nearest P (at first 1.52 Å away) moves about 0.2 Å inwards.", "At a charge of +2, DD-RSH-CAM leaves a force of 1.8 eV/Å, net of any in the perfect cell, on an atom, so that state might gain up to some tenths of an eV by relaxing.", "No run was made at a negative charge, since the search stops where PBEsol shows no level of the defect's own for more electrons, so such a state isn't ruled out."]}, "run_times": {"this_property": ["Our DFT code, r²SCAN DFPT permittivity and Born charges with their ground state (12 atoms, 60 k-points, further k-points of its own for the field's response): 14 s on 16 vCPUs (AMD EPYC).", "Our DFT code, RPA@r²SCAN dielectric matrix at one q-point with its ground state (12 atoms, 4 k-points, 673 empty bands, 150 eV screening cutoff): 13 s on 16 vCPUs (AMD EPYC).", "Our DFT code, DD-RSH-CAM single point (12 atoms, 45 k-points): 33 s on 16 vCPUs (AMD EPYC).", "Our DFT code, DD-RSH-CAM's screened stand-in single point with band energies (12 atoms, 45 k-points, bands at 6 k-points): 67 s on 16 vCPUs (AMD EPYC).", "Our DFT code, r²SCAN single point, 2 runs (12 atoms): 7 s (60 k-points) and 16 s (240 k-points) on 4 vCPUs (AMD EPYC).", "Our DFT code, r²SCAN single point with band energies (12 atoms, 60 k-points, bands at 128 k-points): 8 s on 16 vCPUs (AMD EPYC).", "Our DFT code, r²SCAN single point with band energies, 2 runs (12 atoms): 8 s (108 k-points, bands at 4 k-points) and 10 s (60 k-points, bands at 29 k-points) on 4 vCPUs (AMD EPYC).", "Our DFT code, HSE06 single point with band energies (12 atoms, 45 k-points, bands at 6 k-points): 54 s on 16 vCPUs (AMD EPYC).", "Our DFT code, r²SCAN DFPT Γ-point phonons, permittivity and Born charges with their ground state (12 atoms, 60 k-points, further k-points of its own for the field's response): 22 s on 16 vCPUs (AMD EPYC).", "pydefect, finite-size charge corrections, 10 runs: 2 to 3 s each on 4 vCPUs (AMD EPYC), summing to 23 s.", "Its runs, timed or not, include those on the perfect crystal, and the semilocal search for the defect's structures."]}}